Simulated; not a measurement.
{"formula": "Ti4Al2ON", "space_group": "P-3m1", "property": "plasma frequency and Fermi velocity", "method": {"name": "r²SCAN", "program": "The DFT code and BoltzTraP2 26.3.1", "known_error": "In our tests on 28 metals, its plasma frequencies missed the measured ones by 13% in the median and were mostly too high, most of all in the magnets Fe and FeSn, at 1.7 and 2.6 times the measured."}, "notes": ["BoltzTraP2 interpolated the bands from 236 irreducible k-points. The sums over the Fermi surface are at 300 K, without spin–orbit coupling. The plasma frequency is Drude's, unscreened. All electrons are taken to have one mean free path λ, which isn't calculated. Correlations that make electrons heavier are left out."], "values": {"plasma_frequency_eV": 3.0, "rms_fermi_velocity_1e5_m_per_s": 2.66, "resistivity_times_mean_free_path_1e-16_ohm_m2": 16.1, "lowest_plasma_frequency_eV": 2.09, "highest_plasma_frequency_eV": 3.37, "resistivity_times_mean_free_path_along_best_axis_1e-16_ohm_m2": 13.2, "resistivity_times_mean_free_path_along_worst_axis_1e-16_ohm_m2": 28.7}, "structure": {"cell": {"a": 2.94, "c": 13.845}, "sites": [["Ti", "2d", "1/3", "2/3", 0.0939], ["Ti", "2d", "1/3", "2/3", 0.415], ["Al", "2d", "1/3", "2/3", 0.7481], ["O", "1a", 0, 0, 0], ["N", "1b", 0, 0, 0.5]], "relaxed_in": "r²SCAN", "starting_structure": "a calculated one, made by putting other elements into a structure from the Materials Project or the Crystallography Open Database and relaxing it with the learned potential PET-OMat"}, "ground_state": {"method": "r²SCAN", "program": "dft", "energy_above_hull_meV_per_atom": 38, "magnetic_order": "none"}, "notes_on_the_results": {"notes": ["The plasma frequency is 3.37 eV in the ab plane and 2.09 along c, with a root mean square of 3.00. On their own k-mesh, these sums have 0.63 states per eV and atom at the Fermi level.", "The resistivity times λ is 13.2 × 10⁻¹⁶ Ω m² in the ab plane and 28.7 along c, with a harmonic mean of 16.1."]}, "run_times": {"this_property": ["r²SCAN single point with band energies (8 atoms, 441 k-points, bands at 96 k-points): 7 s on 4 vCPUs (AMD EPYC).", "r²SCAN single point with band energies, 2 runs (8 atoms, 441 k-points): 7 s (bands at 236 k-points) and 8 s (bands at 320 k-points) on 16 vCPUs (AMD EPYC).", "BoltzTraP2, band interpolation and Boltzmann transport, 2 runs (8 atoms, 5 bands): 3 s (96 irreducible k-points) and 4 s (236 irreducible k-points) on 4 vCPUs (Intel Xeon).", "Together these used 4.9 vCPU-minutes."]}}